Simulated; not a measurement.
{"formula": "AgAlSnTe4", "space_group": "I-4", "property": "spin–orbit splittings at the band edges", "method": {"name": "r²SCAN with spin–orbit coupling", "program": "dft", "known_error": "In our tests on 11 semiconductors with no atom heavier than tellurium, r²SCAN's split-off energies were typically 5% under the measured ones (in Carrier and Wei, arXiv:cond-mat/0403409), while its gaps are usually too narrow, and its spin splittings have had only one test against measurement (Sakano et al., arXiv:1205.3005)."}, "notes": ["The bands, and so the gap, were made self-consistent with spin–orbit coupling, with no atom moved.", "Coordinates of k are in the reciprocal axes of the conventional cell.", "The remaining notes are on the crystal's structure and ground state.", "r²SCAN+rVV10 puts Cu's and Ag's filled d levels too high, so such a compound's gap is typically 0.6 to 1.1 eV too narrow, and can close.", "With spin–orbit coupling a gap in r²SCAN+rVV10 is usually too narrow, so it needn't be nearer the real one than the gap without."], "caution": "Some of these results are doubtful; see the notes after them.", "values": {"r²SCAN_gap_without_the_coupling_eV": 0.8, "r²SCAN_gap_with_the_coupling_eV": 0.58, "valence_top_at": "Γ", "conduction_bottom_at": "zone-boundary point k = (0, 0, 1)", "valence_spin_splitting_meV": 0, "valence_spin_splitting_coefficient_α_eV_Å": 0.12, "conduction_spin_splitting_meV": 0, "conduction_spin_splitting_coefficient_α_eV_Å": 0.13}, "structure": {"cell": {"a": 6.252, "c": 11.812}, "sites": [["Ag", "2a", 0, 0, 0], ["Al", "2c", 0, 0.5, 0.25], ["Sn", "2b", 0, 0, 0.5], ["Te", "8g", 0.2382, 0.2608, 0.6424]], "relaxed_in": "r²SCAN+rVV10", "starting_structure": "a calculated one, made by putting other elements into a structure from the Materials Project or the Crystallography Open Database and relaxing it with the learned potential PET-OMat"}, "ground_state": {"method": "r²SCAN+rVV10", "program": "dft", "energy_above_hull_meV_per_atom": 8, "magnetic_order": "none"}, "notes_on_the_results": {"notes": ["Without the coupling, the valence edge at Γ has three levels within 379 meV. With it, the second pair of levels there lies 232 meV lower than the first, and the third 877 meV lower. The closest fit to one threefold level has a split-off energy of 685 meV. That doesn't count as a value, since levels so far apart may be unrelated, and fit by chance.", "Without the coupling, the conduction edge isn't a threefold level that lies clear of the other bands, so it gets no split-off energy.", "Spins at the valence edge: the band's two branches lie within 1 meV of each other. Near Γ they part by 2αk, with a linear coefficient α of 0.12 eV Å across [0 0 1] and next to nothing along it. The two branches carry next to no spin.", "Spins at the conduction edge: the band's two branches lie within 1 meV of each other. Near the zone-boundary point k = (0, 0, 1) they part by 2αk, with a linear coefficient α of 0.13 eV Å across [0 0 1] and next to nothing along it. The spins turn the opposite way to k as k goes round the point, in Dresselhaus's pattern. Their component along any one axis makes up at most 50% of their squared length, with each direction of k weighted by its splitting squared. Rashba's pattern makes up 0% of the spins' squared length, with the same weights."]}, "run_times": {"this_property": ["r²SCAN single point, 2 runs (7 atoms): 6 s (36 k-points) and 10 s (200 k-points) on 4 vCPUs.", "r²SCAN single point with band energies, 2 runs (7 atoms, 5×5×5 k-mesh): 6 s (bands at 6 k-points) and 19 s (bands at 87 k-points) on 4 vCPUs (AMD EPYC).", "r²SCAN+SOC single point with band energies (7 atoms, 75 k-points, with a search for the band edges over many further k-points): 32 s on 16 vCPUs (AMD EPYC).", "Together these used 11 vCPU-minutes."]}}